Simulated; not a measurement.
{"formula": "Sc5Sb4As", "space_group": "I4/mmm", "property": "Bader charges", "method": {"name": "r²SCAN, with Bader's analysis of the density", "program": "our DFT code", "known_error": "In our tests on over 100 crystals, our DFT code's and VASP's mean charges of an element differed by 0.01 e in the median, and by about 0.3 e at most, in perchlorates, where our DFT code's match a calculation with all the electrons."}, "notes": ["Sites are numbered by element in the order of the structure's list, and are given only where an element's atoms differ by 0.05 e or more.", "A Bader charge is not an oxidation state: in a salt it's usually smaller, and in an alloy it also counts how the atoms share the space.", "Our own script averages the atoms' charges, and gives any maximum of the density on a bond between two like atoms of a non-metal or metalloid to those atoms.", "Electrons between the atoms, as in an electride, count as an atom's unless the density has a maximum there.", "The values leave out spin–orbit coupling."], "values": {"mean_charges_e": {"Sc": 1.6, "Sb": -1.57, "As": -1.73}, "charges_of_unlike_sites_e": {"Sc1": 1.66, "Sc2": 1.58, "Sc3": 1.6}, "mean_basin_volumes_Å3": {"Sc": 12.1, "Sb": 37.7, "As": 33.7}}, "structure": {"cell": {"a": 4.11, "c": 28.991}, "sites": [["Sc", "2a", 0, 0, 0], ["Sc", "4e", 0, 0, 0.2006], ["Sc", "4e", 0, 0, 0.4063], ["Sb", "4e", 0, 0, 0.0993], ["Sb", "4e", 0, 0, 0.3023], ["As", "2b", 0, 0, 0.5]], "relaxed_in": "r²SCAN", "starting_structure": "a calculated one from the Alexandria database"}, "ground_state": {"method": "r²SCAN", "program": "our DFT code", "energy_above_hull_meV_per_atom": 26, "magnetic_order": "none"}, "run_times": {"this_property": ["Our DFT code, r²SCAN single point with Bader charges (10 atoms, 400 k-points): 34 s on 4 vCPUs (AMD EPYC)."]}}